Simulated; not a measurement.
{"formula": "LiCa2C3H", "space_group": "P4/mbm", "property": "relaxed structure and formation energy", "method": {"name": "r²SCAN", "program": "dft", "known_error": "On alloys and other crystals with few anions or none in our tests, it missed measured formation enthalpies by 0.05 eV per atom and volumes by 1.5% on average. Its competing phases and elements may have used any of our builds. Put on one zero, their energies agreed within 0.13 meV per atom in nine of ten, but about one magnetic run in fifty ended in another state."}, "notes": ["A learned potential took the relaxation's first steps, and DFT finished it. No distortion of lower symmetry was looked for, except any that an order of spins or orbitals brings, so the crystal may be unstable against one.", "The hull is built from a list of measured and predicted phases of these elements, in the same method. Most of those were relaxed by a learned potential and then loosely by DFT, which in a few left the potential's cell as it was.", "A label such as C1 counts that element's sites, in the structure's order.", "The formation energy is relative to bcc Li, fcc Ca, graphite and H₂ molecules.", "Our list of phases has no other structure of this formula, so none was compared.", "The gap in r²SCAN is typically 20 to 30% too narrow, by our tests."], "structure": {"cell": {"a": 6.792, "c": 3.75}, "sites": [["Li", "2a", 0, 0, 0], ["Ca", "4h", 0.1815, 0.6815, 0.5], ["C", "2d", 0, 0.5, 0], ["C", "4g", 0.3624, 0.8624, 0], ["H", "2b", 0, 0, 0.5]], "relaxed_in": "r²SCAN", "before_relaxation": {"source": "a measured one from the Crystallography Open Database", "space_group": "P4/mbm", "cell": {"a": 6.824, "c": 3.752}, "sites": [["Li", "2a", 0, 0, 0], ["Ca", "4h", 0.1814, 0.6814, 0.5], ["C", "2d", 0, 0.5, 0], ["C", "4g", 0.3626, 0.8626, 0], ["H", "2b", 0, 0, 0.5]]}}, "values": {"formation_energy_eV_per_atom": -0.378, "energy_above_hull_meV_per_atom": 0, "cohesive_energy_eV_per_atom": 4.8, "band_gap_eV": 1.56, "gap_is_direct": false, "least_direct_gap_eV": 1.91, "density_g_per_cm3": 2.38, "volume_Å3_per_atom": 12.35, "magnetic_order": "none", "dimensions_of_bonding": 3, "is_polar": false, "nearest_neighbours_Å": {"C–C": 1.32, "Li–H": 1.87, "Ca–H": 2.49}, "neighbours": {"Li": "2 H at 1.87 Å (180° apart) and 4 C at 2.63 Å [LiH₂C₄ octahedron]", "Ca": "2 H at 2.49 Å and 8 C (4 at 2.56 and 4 at 2.88 Å)", "C1": "2 C at 1.32 Å (180° apart) and 4 Ca at 2.56 Å", "C2": "1 C at 1.32 Å, 6 Ca (2 at 2.56 and 4 at 2.88 Å) and 2 Li at 2.63 Å", "H": "2 Li at 1.87 Å (180° apart) and 4 Ca at 2.49 Å"}, "shortest_distances_of_other_pairs_Å": {"Li–Ca": 3.12, "Ca–Ca": 3.49, "Li–Li": 3.75}, "lowest_mixture_of_other_formulas": [{"formula": "Ca2C3", "space_group": "C2/m", "share_of_atoms": 0.714, "formation_energy_eV_per_atom": -0.28, "structure_is_from": "our own calculations"}, {"formula": "LiH", "space_group": "Fm-3m", "share_of_atoms": 0.286, "formation_energy_eV_per_atom": -0.468, "structure_is_from": "the Materials Project"}], "energy_above_that_mixture_meV_per_atom": -44}, "measured": ["Measured at 150 K: a = 6.824 Å and c = 3.752 Å (Lang et al., Journal of the American Chemical Society, 2010; COD 4103659). The relaxed volume is 1.0% smaller. In the measured cell, the relaxed fractional coordinates put every atom within 0.01 Å of its measured place.", "Measured: volume 12.48 Å³/atom (150 K, diffraction)."], "notes_on_the_results": {"notes": ["Through its 4 C and 2 H, Li shares faces with 8 Ca, and corners with 6 Li (Li–H/C–Li 132 to 180°) and 8 Ca. Through its 8 C and 2 H, Ca shares faces with 4 Li and 9 Ca, and corners with 4 Li and 10 Ca.", "The relaxed crystal is itself among the listed phases, one from the Materials Project, and the Materials Project or the COD lists a sample in its space group.", "No moments survive from a start with parallel spins.", "The band gap is indirect, from Z to a point near k = (0.07, 0.07, 0). The least direct gap lies at Γ. Here k is in the reciprocal axes of the conventional cell."]}, "run_times": {"relaxation_and_ground_state": ["r²SCAN single point, 2 runs (14 atoms): 8 s (48 k-points, spin-polarised) and 11 s (216 k-points) on 4 vCPUs (AMD EPYC).", "r²SCAN relaxation (14 atoms, 48 k-points, 4 steps): 9 s on 4 vCPUs (AMD EPYC).", "r²SCAN single point with band energies, 4 runs (14 atoms, 48 k-points): from 7 s (bands at 13 k-points) to 11 s (bands at 60 k-points) on 4 vCPUs (AMD EPYC), summing to 33 s.", "Together these used 4.1 vCPU-minutes."]}}